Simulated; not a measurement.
{"formula": "Y2ScCuAl3Ge2", "space_group": "Amm2", "property": "plasma frequency and Fermi velocity", "method": {"name": "r²SCAN", "program": "The DFT code and BoltzTraP2 26.3.1", "known_error": "In our tests on 28 metals, its plasma frequencies missed the measured ones by 13% in the median and were mostly too high, most of all in the magnets Fe and FeSn, at 1.7 and 2.6 times the measured."}, "notes": ["BoltzTraP2 interpolated the bands from 210 irreducible k-points. The sums over the Fermi surface are at 300 K, without spin–orbit coupling. The plasma frequency is Drude's, unscreened. All electrons are taken to have one mean free path λ, which isn't calculated. Correlations that make electrons heavier are left out."], "values": {"plasma_frequency_eV": 3.5, "rms_fermi_velocity_1e5_m_per_s": 4.76, "resistivity_times_mean_free_path_1e-16_ohm_m2": 19.8, "lowest_plasma_frequency_eV": 2.95, "highest_plasma_frequency_eV": 3.84, "resistivity_times_mean_free_path_along_best_axis_1e-16_ohm_m2": 17.0, "resistivity_times_mean_free_path_along_worst_axis_1e-16_ohm_m2": 26.9}, "structure": {"cell": {"a": 4.096, "b": 11.922, "c": 6.931}, "sites": [["Y", "4d", 0, 0.2016, 0], ["Sc", "2a", 0, 0, 0.3951], ["Cu", "2a", 0, 0, 0.783], ["Al", "2b", 0.5, 0, 0.0273], ["Al", "4e", 0.5, 0.1154, 0.6779], ["Ge", "4e", 0.5, 0.1597, 0.3]], "relaxed_in": "r²SCAN", "starting_structure": "a calculated one from the Open Quantum Materials Database"}, "ground_state": {"method": "r²SCAN", "program": "dft", "energy_above_hull_meV_per_atom": 7, "magnetic_order": "none"}, "notes_on_the_results": {"notes": ["The plasma frequency is 3.84 eV along b, 3.66 along c and 2.95 along a, with a root mean square of 3.50. On their own k-mesh, these sums have 0.39 states per eV and atom at the Fermi level.", "The resistivity times λ is 17.0 × 10⁻¹⁶ Ω m² along b, 17.9 along c and 26.9 along a, with a harmonic mean of 19.8."]}, "run_times": {"this_property": ["r²SCAN single point with band energies (9 atoms, 288 k-points, bands at 80 k-points): 22 s on 4 vCPUs (AMD EPYC).", "r²SCAN single point with band energies, 2 runs (9 atoms, 288 k-points): 7 s (bands at 210 k-points) and 14 s (bands at 320 k-points) on 16 vCPUs (AMD EPYC).", "BoltzTraP2, band interpolation and Boltzmann transport, 2 runs (9 atoms, 3 bands): 3 s (80 irreducible k-points) and 4 s (210 irreducible k-points) on 4 vCPUs (AMD EPYC).", "Together these used 7.5 vCPU-minutes."]}}